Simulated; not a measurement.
{"title": "First ligand exchange, on hydroxylated monoclinic HfO₂(-111), with 2.3 terminal OH and 2.3 bridging OH per nm²: TiCl₄ binds at O–H and loses Cl as HCl", "sort": "first ligand exchange", "process": "Steps of this sort occur in a precursor's half-cycle of atomic layer deposition. These molecules and this surface are one of many combinations that were calculated for comparison, and need not be a working process.", "equation": "O–H* + TiCl₄ → O–TiCl₃* + HCl", "notation": "A star marks what is bound to the surface.", "surface": "hydroxylated monoclinic HfO₂(-111), with 2.3 terminal OH and 2.3 bridging OH per nm²", "molecules": ["TiCl₄, titanium tetrachloride", "HCl, hydrogen chloride"], "series": [{"series": "on several surfaces: TiCl₄ binds at X–H and loses Cl as HCl", "what_changes": "the surface", "here": "hydroxylated monoclinic HfO₂(-111), with 2.3 terminal OH and 2.3 bridging OH per nm²"}, {"series": "on hydroxylated monoclinic HfO₂(-111), with 2.3 terminal OH and 2.3 bridging OH per nm²: MCl₄ binds at O–H and loses Cl as HCl", "what_changes": "the central atom M", "here": "Ti"}, {"series": "on hydroxylated monoclinic HfO₂(-111), with 2.3 terminal OH and 2.3 bridging OH per nm²: TiL₄ binds at O–H and loses L as HL", "what_changes": "the ligand L", "here": "Cl"}, {"series": "on hydroxylated monoclinic HfO₂(-111), with 2.3 terminal OH and 2.3 bridging OH per nm²: TiCl₄ loses one Cl after another, the first as it arrives from the gas", "what_changes": "the number of ligands already lost", "here": 0}], "method": {"slab": "The slab was cut from the bulk crystal, with 3 trilayers, of which the lowest is held. Water was split on it, at places that were sought with the learned potential PET-MAD and ranked in r²SCAN+rVV10. Its back has the same ending, which is held too. The cell has r²SCAN+rVV10's own lattice constants. A terminal OH can lean over to bridge two Hf at almost no change of energy, so an adsorbate can move it. On the like face of ZrO₂ every OH is bridging. For this record DFT relaxed all but the 45 held atoms of the slab's 126 (Hf₃₆H₁₂O₇₈), in a periodic cell of 11.87 by 12.09 Å at 114° (1.31 nm²) that is 27.5 Å high.", "dft": "Plane-wave PAW DFT in our DFT code, with a cutoff of 540 eV (around which the plane waves fade out), the Γ point alone, Gaussian smearing of 0.01 eV and a dipole correction. Each gas is one molecule in a box, at the same cutoff. Structures were converged on r²SCAN+rVV10's own forces, to 0.03 eV/Å unless a doubt says otherwise, by our optimiser, in which a learned potential only chooses the next point. Each energy is then a single point with a search for lower electronic states, magnetic ones included. The values in HSE06-D3(BJ), rev-vdW-DF2, RPBE and ωB97M-V are such single points on r²SCAN+rVV10's structures, and not those methods' own minima or saddles. RPBE has no dispersion term, so can put a state that dispersion binds, as it does a large adsorbed molecule, far too high.", "search": "Paths were searched with the potential PET-MAD (PET-MAD-S 1.6, learned from r²SCAN without spin), with D3(BJ) added. From 26 choices of reacting atoms it relaxed 191 poses with the bonds half made, tried to climb from 33 of them to saddles, and drove the bonds from 20 other starts, and found 11 paths, repeats included. The choices were of these sorts: at an OH bonded to one Hf, with that group's own hydrogen; at an OH bonded to two Hf, with that group's own hydrogen; at an OH bonded to two Hf, with the proton of a neighbour, an OH bonded to one Hf; at an OH bonded to one Hf, with the proton of a neighbour, an OH bonded to two Hf; at an O atom bonded to three Hf, with the proton of a neighbour, an OH bonded to two Hf; at an O atom bonded to three Hf, with the proton of a neighbour, an OH bonded to one Hf; at an OH bonded to one Hf, with that group's own hydrogen, from a start that also touches an O atom bonded to three Hf; at an OH bonded to two Hf, with that group's own hydrogen, from a start that also touches an OH bonded to one Hf; and 2 more. A second learned potential made 163 further searches for saddles and relaxed 200 poses of the adsorbed gas. 6 of the lowest paths were then tried in DFT. The record gives one that runs downhill from the gas if there is one, and otherwise the lowest, preferring those without side reactions. Each saddle has a negative curvature in DFT, and was followed down on both sides. A lower path, or another reaction altogether, may exist. Any barrier between the gas and the path's start wasn't searched for in DFT.", "zero_point_terms": "They are harmonic, from the vibrations of 12 atoms at and around the reacting bonds, with all the others held. Each is for r²SCAN+rVV10's own states, and needn't suit a method whose value is between others.", "warnings": "The optimiser's points go through the program's interface for dynamics, which can warn of a trajectory's energy whenever the search jumps to an unrelated structure. A real change of electronic state at a given structure shows against its single point, and is then listed as a doubt."}, "known_errors": ["This sort of step missed our check against measurements. Against 4 measured apparent activation energies, of silanes with silica's OH and of water with Al–CH₃, with zero-point terms added, r²SCAN+rVV10 was off by 0.27 eV on average (31% of their mean size), and too low in 2. On the same structures the error was 0.26 eV (30%) in HSE06-D3(BJ), 0.28 eV (33%) in rev-vdW-DF2, 0.48 eV (56%) in RPBE. Of 5 differences over 0.3 eV between those cases, r²SCAN+rVV10 had the right sign in 3, and was off by 0.45 eV (55%) on average. One reference was measured in supercritical CO₂, and one is our slope through two measured rates. No barrier of a metal precursor, or on a nitride, was checked. As a rough test of energies, one molecule's ligand exchanges in r²SCAN+rVV10 released this share of a whole cycle's measured heat, which includes the film's condensation: 72% for Al₂O₃.", "In 97 random steps of this kind, searched with one potential, a second search with twice the tries found a path more than 0.1 eV lower, or one with no barrier, in 16, where barriers averaged 0.9 eV. Three slower ones hadn't ended, and neither search can find a mechanism that wasn't among its routes.", "On our structures, mostly of non-metals, VASP's single points repeated 133 of r²SCAN+rVV10's barriers to 0.008 eV on average (1% of their mean size), and 159 reaction energies to 0.012 eV (1%). A finer k-mesh moved such values by under 0.01 eV on average (under 1%), and by 0.17 eV at most.", "Energies are electronic ones, extrapolated to no smearing, with no zero-point, thermal or entropy terms and no spin–orbit coupling. They hold for this slab and coverage, and the slab's size wasn't varied for this case."], "doubts": ["Some of these results are doubtful; see the notes after them."], "reacting_bonds": {"site_and_mechanism": "at an OH bonded to one Hf, with the proton of a neighbour, an OH bonded to two Hf", "bonds_to_form": ["H118–Cl129", "Ti127–O121"], "bonds_to_break": ["O115–H118"], "pairs_that_the_search_drew_together": ["H124–O115"], "bonds_free_to_break_or_stay": ["Ti127–Cl129", "O121–H124"]}, "outcome": "Two saddles were found on the path.", "values": [{"quantity": "barrier", "definition": "The energy of saddle 2 less that of the path's start. It's the path's largest rise from a minimum to a later saddle.", "eV": {"r²SCAN+rVV10": 0.41, "HSE06-D3(BJ)": 0.4, "rev-vdW-DF2": 0.43, "RPBE": 0.63, "ωB97M-V": 0.55}, "agreement": "The slab's 4 methods with dispersion span 0.15 eV, or 37% of r²SCAN+rVV10's value.", "zero_point_term_to_add_eV": {"r²SCAN+rVV10": -0.1}}, {"quantity": "saddle's energy from the gas"}, {"quantity": "reverse barrier", "definition": "The energy of saddle 2 less that of the path's end. It's the largest such rise on the way back from the path's end.", "eV": {"r²SCAN+rVV10": 0.67, "HSE06-D3(BJ)": 0.77, "rev-vdW-DF2": 0.66, "RPBE": 0.83, "ωB97M-V": 0.84}, "agreement": "The slab's 4 methods with dispersion span 0.18 eV, or 27% of r²SCAN+rVV10's value.", "zero_point_term_to_add_eV": {"r²SCAN+rVV10": -0.03}}, {"quantity": "adsorption energy", "definition": "The energy of the path's start less that of the reactants apart. It's negative where the gas binds, before it reacts. Only places near the reacting sites were searched.", "eV": {"r²SCAN+rVV10": -1.9, "HSE06-D3(BJ)": -2.11, "rev-vdW-DF2": -1.51, "RPBE": -0.13, "ωB97M-V": -1.98}, "agreement": "The slab's 4 methods with dispersion agree on the sign, and span 0.60 eV, or 32% of r²SCAN+rVV10's value. RPBE, without dispersion, has the same sign as r²SCAN+rVV10.", "zero_point_term_to_add_eV": {"r²SCAN+rVV10": 0.03}}, {"quantity": "reaction energy", "definition": "The energy of the products apart less that of the reactants apart. It's negative where the step releases energy. The surface after was relaxed from this path's end, and may not be in its lowest form.", "eV": {"r²SCAN+rVV10": -1.79, "HSE06-D3(BJ)": -2.09, "rev-vdW-DF2": -1.43, "RPBE": -0.38, "ωB97M-V": -1.96}, "agreement": "The slab's 4 methods with dispersion agree on the sign, and span 0.66 eV, or 37% of r²SCAN+rVV10's value. RPBE, without dispersion, has the same sign as r²SCAN+rVV10.", "zero_point_term_to_add_eV": {"r²SCAN+rVV10": -0.1}}, {"quantity": "reaction energy before anything leaves", "definition": "The energy of the path's end less that of the reactants apart.", "eV": {"r²SCAN+rVV10": -2.16, "HSE06-D3(BJ)": -2.48, "rev-vdW-DF2": -1.75, "RPBE": -0.34, "ωB97M-V": -2.27}, "agreement": "The slab's 4 methods with dispersion agree on the sign, and span 0.73 eV, or 34% of r²SCAN+rVV10's value. RPBE, without dispersion, has the same sign as r²SCAN+rVV10.", "zero_point_term_to_add_eV": {"r²SCAN+rVV10": -0.04}}, {"quantity": "desorption energy of what leaves", "definition": "The energy of the products apart less that of the path's end. It includes the surface's relaxation afterwards, and no barrier to it was searched for.", "eV": {"r²SCAN+rVV10": 0.36, "HSE06-D3(BJ)": 0.4, "rev-vdW-DF2": 0.32, "RPBE": -0.04, "ωB97M-V": 0.31}, "agreement": "The slab's 4 methods with dispersion agree on the sign, and span 0.09 eV, or 25% of r²SCAN+rVV10's value. RPBE, without dispersion, has the opposite sign to r²SCAN+rVV10.", "zero_point_term_to_add_eV": {"r²SCAN+rVV10": -0.06}}], "rate_constants": {"about": "log₁₀ of rates in s⁻¹ over one saddle at one site, by harmonic transition-state theory. Each takes its method's energies, and r²SCAN+rVV10's quantum vibrations of the atoms that the zero-point terms cover, with those under 50 cm⁻¹ raised to that. The spread is that of the methods with dispersion. It isn't the whole error, since tunnelling, other paths, anharmonic motion and the other atoms' entropy are left out. None is given where a barrier is too low for the theory, or from a molecule that the method binds by under 3kT. They haven't been checked against measurements, and aren't rates of growth or etching.", "tables": [{"of": "From the path's start over saddle 2. The molecule can desorb instead, so this doesn't rank gases by how readily they react.", "rates": [{"celsius": 100, "log10_per_second": {"r²SCAN+rVV10": 7.7, "HSE06-D3(BJ)": 7.9, "rev-vdW-DF2": 7.5, "RPBE": 4.8, "ωB97M-V": 5.9}, "spread_in_decades": 2.0}, {"celsius": 200, "log10_per_second": {"r²SCAN+rVV10": 8.6, "HSE06-D3(BJ)": 8.8, "rev-vdW-DF2": 8.4, "RPBE": null, "ωB97M-V": 7.1}, "spread_in_decades": 1.7}, {"celsius": 300, "log10_per_second": {"r²SCAN+rVV10": 9.2, "HSE06-D3(BJ)": 9.3, "rev-vdW-DF2": 9.0, "RPBE": null, "ωB97M-V": 8.0}, "spread_in_decades": 1.3}, {"celsius": 400, "log10_per_second": {"r²SCAN+rVV10": 9.6, "HSE06-D3(BJ)": 9.7, "rev-vdW-DF2": 9.4, "RPBE": null, "ωB97M-V": 8.5}, "spread_in_decades": 1.2}]}, {"of": "Backwards from the path's end over saddle 2. The molecule can desorb instead, so this doesn't rank gases by how readily they react.", "rates": [{"celsius": 100, "log10_per_second": {"r²SCAN+rVV10": 3.2, "HSE06-D3(BJ)": 1.7, "rev-vdW-DF2": 3.2, "RPBE": null, "ωB97M-V": 0.8}, "spread_in_decades": 2.4}, {"celsius": 200, "log10_per_second": {"r²SCAN+rVV10": 4.9, "HSE06-D3(BJ)": 3.8, "rev-vdW-DF2": 5.0, "RPBE": null, "ωB97M-V": 3.1}, "spread_in_decades": 1.9}, {"celsius": 300, "log10_per_second": {"r²SCAN+rVV10": 6.1, "HSE06-D3(BJ)": 5.2, "rev-vdW-DF2": 6.1, "RPBE": null, "ωB97M-V": 4.5}, "spread_in_decades": 1.6}, {"celsius": 400, "log10_per_second": {"r²SCAN+rVV10": 6.9, "HSE06-D3(BJ)": 6.1, "rev-vdW-DF2": 6.9, "RPBE": null, "ωB97M-V": 5.6}, "spread_in_decades": 1.3}]}]}, "notes": ["A separate search over sites and conformers found no product of this equation alone that lies more than 0.05 eV below this path's."], "states": {"about": "All of these are r²SCAN+rVV10's, unless a key names another method. An atom's number is its place in the cell, and a bonded neighbour is any atom within about 1.3 times the sum of the covalent radii, which at a saddle can be a mere contact. Energies count from the surface before the step, with any arriving gas far away. An imaginary wavenumber is from DFT's curvature along a direction that the optimiser's model gave, so its size is a lower limit. Stiff vibrations are the harmonic ones above 1300 cm⁻¹, of the atoms around the reacting bonds alone. A slab's gap and edges are those of the whole thin slab at its k-points, surface states and underside included, so they aren't the material's own. Where a molecule has no bound empty level, its LUMO is a state of its box. The dipole is the whole cell's, and is positive where its positive end is on top.", "in_order": [{"state": "the surface before the step", "is": "a minimum", "lengths_Å": {"O115–H118": 0.99, "H124–O115": 3.28, "O121–H124": 0.96}, "stiff_vibrations_per_cm": [3170, 3842], "bonded_neighbours_Å": {"O115": "H118 0.99, Hf108 2.12, Hf92 2.17", "H118": "O115 0.99", "O121": "H124 0.96, Hf97 2.03", "H124": "O121 0.96"}, "bader_charges_e": {"O115": -1.32, "H118": 0.63, "O121": -1.25, "H124": 0.57}, "gap_eV": {"r²SCAN+rVV10": 4.86, "HSE06-D3(BJ)": 5.98}, "band_edges_from_the_vacuum_eV": {"r²SCAN+rVV10": {"highest_filled": -7.01, "lowest_empty": -2.15}, "HSE06-D3(BJ)": {"highest_filled": -7.74, "lowest_empty": -1.76}}, "dipole_e_Å": 0.01}, {"state": "the arriving gas", "is": "a molecule of TiCl₄", "lengths_Å": {"Ti127–Cl129": 2.17}, "bonded_neighbours_Å": {"Ti127": "Cl131 2.17, Cl128 2.17, Cl129 2.17, Cl130 2.17", "Cl129": "Ti127 2.17"}, "bader_charges_e": {"Ti127": 2.03, "Cl129": -0.51}, "homo_lumo_gap_eV": {"r²SCAN+rVV10": 4.07, "HSE06-D3(BJ)": 5.11}}, {"state": "the path's start", "is": "a minimum", "energy_eV": -1.9, "lengths_Å": {"H118–Cl129": 2.7, "Ti127–O121": 1.87, "O115–H118": 0.96, "H124–O115": 1.64, "Ti127–Cl129": 2.26, "O121–H124": 1.01}, "stiff_vibrations_per_cm": [2952, 3788], "bonded_neighbours_Å": {"O115": "H118 0.96, Hf108 2.18, Hf92 2.27", "H118": "O115 0.96", "O121": "H124 1.01, Ti127 1.87, Hf97 2.24", "H124": "O121 1.01", "Ti127": "O121 1.87, Cl131 2.20, Cl128 2.25, Cl129 2.26, Cl130 2.50", "Cl129": "Ti127 2.26"}, "bader_charges_e": {"O115": -1.3, "H118": 0.6, "O121": -1.25, "H124": 0.65, "Ti127": 2.14, "Cl129": -0.56, "sum over the atoms from the gas": -0.17}, "gap_eV": {"r²SCAN+rVV10": 2.7, "HSE06-D3(BJ)": 3.88}, "dipole_e_Å": -0.39, "other_bonds_since_the_reactants": "Hf100–Cl128 and Hf107–Cl130 formed"}, {"state": "saddle 1", "is": "a saddle", "energy_eV": -1.79, "lengths_Å": {"H118–Cl129": 2.49, "Ti127–O121": 1.78, "O115–H118": 0.97, "H124–O115": 1.19, "Ti127–Cl129": 2.28, "O121–H124": 1.24}, "angles_deg": {"O115–H118–Cl129": 120, "Ti127–Cl129–H118": 99, "Cl129–Ti127–O121": 94, "H124–O121–Ti127": 116}, "imaginary_wavenumber_per_cm": 438, "stiff_vibrations_per_cm": [1570, 3700], "bonded_neighbours_Å": {"O115": "H118 0.97, H124 1.19, Hf108 2.27, Hf92 2.36", "H118": "O115 0.97", "O121": "H124 1.24, Ti127 1.78, Hf97 2.21", "H124": "O115 1.19, O121 1.24", "Ti127": "O121 1.78, Cl131 2.21, Cl129 2.28, Cl128 2.30, Cl130 2.55", "Cl129": "Ti127 2.28"}, "bader_charges_e": {"O115": -1.29, "H118": 0.62, "O121": -1.19, "H124": 0.65, "Ti127": 2.13, "Cl129": -0.59}, "gap_eV": {"r²SCAN+rVV10": 2.96, "HSE06-D3(BJ)": 4.12}, "dipole_e_Å": -0.52, "other_bonds_since_the_reactants": "Hf100–Cl128 and Hf107–Cl130 formed"}, {"state": "intermediate 1", "is": "a minimum", "energy_eV": -1.81, "lengths_Å": {"H118–Cl129": 2.41, "Ti127–O121": 1.74, "O115–H118": 0.97, "H124–O115": 1.04, "Ti127–Cl129": 2.3, "O121–H124": 1.48}, "other_bonds_since_the_reactants": "Hf100–Cl128 and Hf107–Cl130 formed"}, {"state": "saddle 2", "is": "a saddle", "energy_eV": -1.49, "lengths_Å": {"H118–Cl129": 1.61, "Ti127–O121": 1.76, "O115–H118": 1.16, "H124–O115": 1.01, "Ti127–Cl129": 2.75, "O121–H124": 1.65}, "angles_deg": {"O115–H118–Cl129": 155, "Ti127–Cl129–H118": 97, "Cl129–Ti127–O121": 81, "H124–O121–Ti127": 118}, "imaginary_wavenumber_per_cm": 226, "stiff_vibrations_per_cm": [1677, 2985], "bonded_neighbours_Å": {"O115": "H124 1.01, H118 1.16, Hf108 2.26, Hf92 2.33", "H118": "O115 1.16, Cl129 1.61", "O121": "Ti127 1.76, Hf97 2.09", "H124": "O115 1.01", "Ti127": "O121 1.76, O109 2.26, Cl131 2.22, Cl128 2.34, Cl130 2.44, Cl129 2.75", "Cl129": "H118 1.61, Ti127 2.75"}, "bader_charges_e": {"O115": -1.3, "H118": 0.56, "O121": -1.14, "H124": 0.63, "Ti127": 2.14, "Cl129": -0.62}, "gap_eV": {"r²SCAN+rVV10": 2.86, "HSE06-D3(BJ)": 3.97}, "dipole_e_Å": -0.79, "other_bonds_since_the_reactants": "Hf100–Cl128, Hf107–Cl130 and O109–Ti127 formed"}, {"state": "the path's end", "is": "a minimum", "energy_eV": -2.16, "lengths_Å": {"H118–Cl129": 1.31, "Ti127–O121": 1.74, "O115–H118": 1.79, "H124–O115": 0.98, "Ti127–Cl129": 5.0, "O121–H124": 1.89}, "stiff_vibrations_per_cm": [2509, 3488], "bonded_neighbours_Å": {"O115": "H124 0.98, Hf108 2.18, Hf92 2.22", "H118": "Cl129 1.31", "O121": "Ti127 1.74, Hf97 2.12", "H124": "O115 0.98", "Ti127": "O121 1.74, O109 2.04, Cl131 2.23, Cl128 2.32, Cl130 2.34", "Cl129": "H118 1.31"}, "bader_charges_e": {"O115": -1.31, "H118": 0.37, "O121": -1.12, "H124": 0.62, "Ti127": 2.14, "Cl129": -0.41}, "gap_eV": {"r²SCAN+rVV10": 3.35, "HSE06-D3(BJ)": 4.64}, "dipole_e_Å": -0.67, "other_bonds_since_the_reactants": "Hf100–Cl128, Hf107–Cl130 and O109–Ti127 formed"}, {"state": "the surface after the step", "is": "a minimum", "lengths_Å": {"Ti127–O121": 1.73, "H124–O115": 0.97, "O121–H124": 2.0}, "stiff_vibrations_per_cm": [3619], "bonded_neighbours_Å": {"O115": "H124 0.97, Hf108 2.14, Hf92 2.18", "O121": "Ti127 1.73, Hf97 2.12", "H124": "O115 0.97", "Ti127": "O121 1.73, O109 2.03, Cl131 2.24, Cl128 2.33, Cl130 2.33"}, "bader_charges_e": {"O115": -1.3, "O121": -1.11, "H124": 0.61, "Ti127": 2.14}, "gap_eV": {"r²SCAN+rVV10": 3.41, "HSE06-D3(BJ)": 4.68}, "band_edges_from_the_vacuum_eV": {"r²SCAN+rVV10": {"highest_filled": -7.77, "lowest_empty": -4.37}, "HSE06-D3(BJ)": {"highest_filled": -8.53, "lowest_empty": -3.85}}, "dipole_e_Å": -0.54, "other_bonds_since_the_reactants": "Hf100–Cl128, Hf107–Cl130 and O109–Ti127 formed"}, {"state": "the leaving gas", "is": "a molecule of HCl", "lengths_Å": {"H118–Cl129": 1.28}, "stiff_vibrations_per_cm": [2969], "bonded_neighbours_Å": {"H118": "Cl129 1.28", "Cl129": "H118 1.28"}, "bader_charges_e": {"H118": 0.29, "Cl129": -0.29}, "homo_lumo_gap_eV": {"r²SCAN+rVV10": 7.77, "HSE06-D3(BJ)": 8.29}}]}, "structures": {"about": "Positions in Å of the reacting groups and the atoms that hold them, with the vacuum along +z. The slab is periodic in its plane, so two bonded atoms may be printed a cell apart. The minima and saddles are r²SCAN+rVV10's.", "the path's start": "Hf92 7.76 5.33 14.46; Hf97 8.28 9.30 14.70; Hf100 10.75 6.87 14.85; Hf107 11.24 10.86 15.15; Hf108 4.97 7.15 15.00; O109 10.30 8.88 15.16; O115 6.66 6.39 16.14; H118 6.55 5.77 16.87; O121 8.09 8.49 16.79; H124 7.49 7.70 16.67; Ti127 9.29 8.33 18.22; Cl128 11.24 7.32 17.70; Cl129 8.29 6.40 18.84; Cl130 10.08 10.60 17.52; Cl131 9.03 9.26 20.20", "saddle 1": "Hf92 7.78 5.30 14.43; Hf97 8.27 9.29 14.70; Hf100 10.75 6.87 14.87; Hf107 11.23 10.86 15.16; Hf108 4.93 7.16 14.97; O109 10.30 8.88 15.11; O115 6.72 6.45 16.19; H118 6.69 5.89 16.97; O121 8.08 8.39 16.71; H124 7.37 7.40 16.49; Ti127 9.12 8.31 18.15; Cl128 11.13 7.30 17.65; Cl129 8.25 6.32 18.87; Cl130 10.10 10.57 17.50; Cl131 8.44 9.40 19.95", "saddle 2": "Hf92 7.78 5.31 14.44; Hf97 8.24 9.30 14.74; Hf100 10.78 6.84 14.89; Hf107 11.26 10.90 15.18; Hf108 4.94 7.16 14.99; O109 10.23 8.85 15.53; O115 6.75 6.48 16.17; H118 7.21 6.15 17.19; O121 8.00 8.74 16.74; H124 7.17 7.39 16.29; Ti127 9.49 8.55 17.64; Cl128 11.24 7.00 17.55; Cl129 8.23 6.23 18.43; Cl130 10.44 10.79 17.62; Cl131 9.20 9.00 19.79", "the path's end": "Hf92 7.75 5.33 14.47; Hf97 8.23 9.30 14.75; Hf100 10.78 6.81 14.88; Hf107 11.28 10.92 15.14; Hf108 4.98 7.15 15.03; O109 10.31 8.92 15.56; O115 6.69 6.36 16.13; H118 7.02 5.18 17.43; O121 8.11 8.74 16.79; H124 7.20 7.10 16.52; Ti127 9.69 8.79 17.50; Cl128 10.95 6.84 17.56; Cl129 7.51 4.37 18.34; Cl130 10.53 10.97 17.69; Cl131 9.24 8.69 19.69"}, "notes_on_the_results": {"doubts": ["Off the path, the search met a minimum at -2.45 eV in r²SCAN+rVV10, in which bonds have already changed (H118–O121 formed, and O115–H118 parted). So there may be an easier way, and no value counts from it."]}, "run_times": ["search for the step's paths with the learned potential PET-MAD and D3(BJ) (131 atoms): 6,761 s on 16 vCPUs (AMD EPYC).", "first guesses at the step's saddles with the learned potential PET-MAD and D3(BJ) (131 atoms): 381 s on 16 vCPUs (AMD EPYC).", "searches for saddles and their ends with a learned potential, and not DFT, 3 runs (131 atoms): 12 to 120 s each on one shared H100.", "turning groups about their bonds, with no energies: 3 s on 4 vCPUs (AMD EPYC).", "relaxations with a learned potential, and not DFT, 2 runs (129 to 131 atoms): 32 to 40 s each on one shared H100.", "checks of the proposed structures with the learned potential PET-MAD and D3(BJ), 2 runs (131 atoms): 40 to 575 s each on 8 vCPUs (AMD EPYC, Intel Xeon).", "r²SCAN+rVV10 relaxation in our DFT code, with the learned potential PET-MAD choosing the steps, 10 runs (126 to 131 atoms): 44 to 235 s each on 16 vCPUs (AMD EPYC, Intel Xeon).", "r²SCAN+rVV10 single point in our DFT code, with a search for lower electronic states, 15 runs (126 to 131 atoms): 99 to 489 s each on 16 vCPUs (AMD EPYC, Intel Xeon, Intel Xeon 6975P-C).", "r²SCAN+rVV10 relaxation of a molecule in our DFT code, with the learned potential PET-MAD choosing the steps, 2 runs (2 to 5 atoms): 19 to 33 s each on 8 vCPUs (AMD EPYC, Intel Xeon).", "r²SCAN+rVV10 single point of a molecule in our DFT code, with a search for lower electronic states, 2 runs (2 to 5 atoms): 27 to 29 s each on 8 vCPUs (AMD EPYC, Intel Xeon).", "r²SCAN+rVV10 search for saddles and their ends in our DFT code, with the learned potential PET-MAD choosing the steps, 3 runs (131 atoms): 375 to 2,742 s each on 16 vCPUs (AMD EPYC, Intel Xeon).", "search for the lowest product with the learned potential PET-MAD and D3(BJ) (131 atoms): 524 s on 16 vCPUs (AMD EPYC).", "rev-vdW-DF2 single point of a molecule in our DFT code, with a search for lower electronic states, 2 runs (2 to 5 atoms): 17 to 37 s each on 8 vCPUs (AMD EPYC, Intel Xeon).", "RPBE single point of a molecule in our DFT code, with a search for lower electronic states, 2 runs (2 to 5 atoms): 7 to 16 s each on 8 vCPUs (AMD EPYC, Intel Xeon).", "HSE06-D3(BJ) single point of a molecule in our DFT code, with a search for lower electronic states, 2 runs (2 to 5 atoms): 30 to 35 s each on 8 vCPUs (AMD EPYC, Intel Xeon).", "ωB97M-V single point of a molecule in our DFT code, with a search for lower electronic states, 2 runs (2 to 5 atoms): 56 to 73 s each on 8 vCPUs (AMD EPYC, Intel Xeon).", "rev-vdW-DF2 single point in our DFT code, with a search for lower electronic states, 2 runs (126 to 131 atoms): 54 to 205 s each on 16 vCPUs (AMD EPYC, Intel Xeon).", "RPBE single point in our DFT code, with a search for lower electronic states, 2 runs (126 to 131 atoms): 48 to 104 s each on 16 vCPUs (AMD EPYC, Intel Xeon).", "HSE06-D3(BJ) single point in our DFT code, with a search for lower electronic states (126 atoms): 24 s on one H200.", "ωB97M-V single point in our DFT code, with a search for lower electronic states (126 atoms): 51 s on one H200.", "rev-vdW-DF2 single points on 5 structures in our DFT code, with a search for lower electronic states (131 atoms): 904 s on 16 vCPUs (Intel Xeon).", "RPBE single points on 5 structures in our DFT code, with a search for lower electronic states (131 atoms): 218 s on 16 vCPUs (AMD EPYC).", "HSE06-D3(BJ) single points on 5 structures in our DFT code, with a search for lower electronic states (131 atoms): 3,688 s on 16 vCPUs (AMD EPYC).", "ωB97M-V single points on 5 structures in our DFT code, with a search for lower electronic states (131 atoms): 7,829 s on 16 vCPUs (AMD EPYC).", "r²SCAN+rVV10 force constants by finite differences in our DFT code, 7 runs (126 to 131 atoms): 693 to 1,903 s each on 16 vCPUs (AMD EPYC, Intel Xeon).", "r²SCAN+rVV10 force constants by finite differences in our DFT code, 2 runs (2 to 5 atoms): 52 to 121 s each on 8 vCPUs (AMD EPYC, Intel Xeon).", "HSE06-D3(BJ) single point in our DFT code, with a search for lower electronic states (131 atoms): 936 s on 16 vCPUs (Intel Xeon).", "ωB97M-V single point in our DFT code, with a search for lower electronic states (131 atoms): 2,367 s on 16 vCPUs (Intel Xeon)."]}